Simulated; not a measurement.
{"material": "amorphous MgZrO₃ on 4H-SiC", "family": "amorphous insulators on GaN and silicon carbide", "design": {"channel": "4H-SiC", "host": "Mg", "guest": "Zr", "share": 0.5, "nitrogen": 0}, "what": "one periodic stack of amorphous MgZrO₃ and 4H-SiC(0001), with two interfaces", "formula": "Mg21Zr21C120H24O75Si120", "method": "Quenched from the melt with the learned potential PET-MAD, and partly relaxed in r²SCAN with the channel's inner planes held. The barriers use this stack's line-up, HSE06 edges for the channel, and dielectric-dependent PBE0 edges for the vibrating glass. The channel is two mirrored halves, whose backs are capped with hydrogen and face each other across a gap.", "check_against_measurements": {"summary": "Barriers for holes were compared with 18 photoemission values from three groups, mostly of simple oxides on GaN. A change of insulator within one group's values was 0.63 eV off, against 1.03 eV for predicting no change, but among the metal oxides alone it was hardly better than predicting no change. Barriers for electrons failed the same check (1.6 eV off, no better than no change), and oxynitrides, the interface's own dipole and the other properties are unchecked.", "properties": {"barrier for holes": {"bar": "missed, with an error in a change of 0.63 eV, where 0.5 was allowed and predicting no change gives 1.03", "least_change_taken_as_resolved": "0.65 eV"}}, "failed": {"barrier for electrons": "an error in a change of 1.63 eV, against a bar of 0.50 and 1.60 for predicting no change"}}, "caveats": ["The hybrid's gaps of these glasses can miss those of real films by about 2 eV either way. Silica's is 9.9 eV against a measured 8.9 (Afanas'ev and Stesmans, 2000), and MgO's barriers on GaN are 2.3 eV for holes and 0.1 for electrons, against a measured 1.2 and 2.8 (Supardan and colleagues, 2019)."], "caution": "Some of these results are doubtful; see the notes after them.", "quench_ps": 13.8, "barriers_ev": {"electrons": 0.212, "holes": 2.614}, "r2scan_gap_at_one_k_point_ev": 2.514, "largest_force_left_ev_angstrom": 0.103, "structure_from_learned_potential": {"lattice_angstrom": [[9.228, 5.328, 0.0], [-9.228, 5.328, 0.0], [0.0, 0.0, 43.631]], "sites_fractional": [["Si", 0.9994, 0.5041, 0.627], ["Si", 0.164, 0.8347, 0.6271], ["Si", 0.0017, 0.0073, 0.63], ["Si", 0.1701, 0.3367, 0.6262], ["Si", 0.3309, 0.6696, 0.6281], ["Si", 0.3332, 0.1653, 0.6298], ["Si", 0.5006, 0.5052, 0.6282], ["Si", 0.6687, 0.838, 0.628], ["Si", 0.5038, 0.0047, 0.6297], ["Si", 0.6615, 0.3352, 0.6263], ["Si", 0.8312, 0.6675, 0.6285], ["Si", 0.8369, 0.1724, 0.6283], ["C", 0.1659, 0.669, 0.6131], ["C", 0.3349, 0.0009, 0.6145], ["C", 0.1684, 0.1677, 0.6139], ["C", 0.3355, 0.5057, 0.6134], ["C", 0.5002, 0.8362, 0.6148], ["C", 0.4955, 0.3353, 0.6137], ["C", 0.6671, 0.67, 0.6139], ["C", 0.8349, 0.0046, 0.6142], ["C", 0.6681, 0.17, 0.614], ["C", 0.8316, 0.5018, 0.6133], ["C", 0.9972, 0.8367, 0.6147], ["C", 0.0017, 0.3375, 0.6136], ["Si", 0.1668, 0.667, 0.5701], ["Si", 0.3339, 0.0003, 0.5709], ["Si", 0.167, 0.1662, 0.5706], ["Si", 0.334, 0.5011, 0.5702], ["Si", 0.4999, 0.8339, 0.5708], ["Si", 0.4985, 0.3335, 0.5704], ["Si", 0.6668, 0.6672, 0.5705], ["Si", 0.8338, 0.0008, 0.5707], ["Si", 0.6667, 0.1669, 0.5706], ["Si", 0.8332, 0.5007, 0.5701], ["Si", 0.9992, 0.8342, 0.5708], ["Si", 0.9998, 0.3337, 0.5703], ["C", 0.1667, 0.5, 0.5561], ["C", 0.3333, 0.8333, 0.5561], ["C", 0.1667, 1.0, 0.5561], ["C", 0.3333, 0.3333, 0.5561], ["C", 0.5, 0.6667, 0.5561], ["C", 0.5, 0.1667, 0.5561], ["C", 0.6667, 0.5, 0.5561], ["C", 0.8333, 0.8333, 0.5561], ["C", 0.6667, 1.0, 0.5561], ["C", 0.8333, 0.3333, 0.5561], ["C", 0.0, 0.6667, 0.5561], ["C", 0.0, 0.1667, 0.5561], ["Si", 0.1667, 0.5, 0.5127], ["Si", 0.3333, 0.8333, 0.5127], ["Si", 0.1667, 1.0, 0.5127], ["Si", 0.3333, 0.3333, 0.5127], ["Si", 0.5, 0.6667, 0.5127], ["Si", 0.5, 0.1667, 0.5127], ["Si", 0.6667, 0.5, 0.5127], ["Si", 0.8333, 0.8333, 0.5127], ["Si", 0.6667, 1.0, 0.5127], ["Si", 0.8333, 0.3333, 0.5127], ["Si", 0.0, 0.6667, 0.5127], ["Si", 0.0, 0.1667, 0.5127], ["C", 0.1667, 0.6667, 0.4982], ["C", 0.3333, 0.0, 0.4982], ["C", 0.1667, 0.1667, 0.4982], ["C", 0.3333, 0.5, 0.4982], ["C", 0.5, 0.8333, 0.4982], ["C", 0.5, 0.3333, 0.4982], ["C", 0.6667, 0.6667, 0.4982], ["C", 0.8333, 0.0, 0.4982], ["C", 0.6667, 0.1667, 0.4982], ["C", 0.8333, 0.5, 0.4982], ["C", 0.0, 0.8333, 0.4982], ["C", 0.0, 0.3333, 0.4982], ["Si", 0.1667, 0.6667, 0.455], ["Si", 0.3333, 0.0, 0.455], ["Si", 0.1667, 0.1667, 0.455], ["Si", 0.3333, 0.5, 0.455], ["Si", 0.5, 0.8333, 0.455], ["Si", 0.5, 0.3333, 0.455], ["Si", 0.6667, 0.6667, 0.455], ["Si", 0.8333, 0.0, 0.455], ["Si", 0.6667, 0.1667, 0.455], ["Si", 0.8333, 0.5, 0.455], ["Si", 0.0, 0.8333, 0.455], ["Si", 0.0, 0.3333, 0.455], ["C", 1.0, 0.5, 0.4407], ["C", 0.1667, 0.8333, 0.4407], ["C", 0.0, 0.0, 0.4407], ["C", 0.1667, 0.3333, 0.4407], ["C", 0.3333, 0.6667, 0.4407], ["C", 0.3333, 0.1667, 0.4407], ["C", 0.5, 0.5, 0.4407], ["C", 0.6667, 0.8333, 0.4407], ["C", 0.5, 1.0, 0.4407], ["C", 0.6667, 0.3333, 0.4407], ["C", 0.8333, 0.6667, 0.4407], ["C", 0.8333, 0.1667, 0.4407], ["Si", 1.0, 0.5, 0.3973], ["Si", 0.1667, 0.8333, 0.3973], ["Si", 0.0, 0.0, 0.3973], ["Si", 0.1667, 0.3333, 0.3973], ["Si", 0.3333, 0.6667, 0.3973], ["Si", 0.3333, 0.1667, 0.3973], ["Si", 0.5, 0.5, 0.3973], ["Si", 0.6667, 0.8333, 0.3973], ["Si", 0.5, 1.0, 0.3973], ["Si", 0.6667, 0.3333, 0.3973], ["Si", 0.8333, 0.6667, 0.3973], ["Si", 0.8333, 0.1667, 0.3973], ["C", 0.1667, 0.6667, 0.3828], ["C", 0.3333, 0.0, 0.3828], ["C", 0.1667, 0.1667, 0.3828], ["C", 0.3333, 0.5, 0.3828], ["C", 0.5, 0.8333, 0.3828], ["C", 0.5, 0.3333, 0.3828], ["C", 0.6667, 0.6667, 0.3828], ["C", 0.8333, 0.0, 0.3828], ["C", 0.6667, 0.1667, 0.3828], ["C", 0.8333, 0.5, 0.3828], ["C", 0.0, 0.8333, 0.3828], ["C", 0.0, 0.3333, 0.3828], ["H", 0.1667, 0.6667, 0.3583], ["H", 0.3333, 0.0, 0.3583], ["H", 0.1667, 0.1667, 0.3583], ["H", 0.3333, 0.5, 0.3583], ["H", 0.5, 0.8333, 0.3583], ["H", 0.5, 0.3333, 0.3583], ["H", 0.6667, 0.6667, 0.3583], ["H", 0.8333, 0.0, 0.3583], ["H", 0.6667, 0.1667, 0.3583], ["H", 0.8333, 0.5, 0.3583], ["H", 0.0, 0.8333, 0.3583], ["H", 0.0, 0.3333, 0.3583], ["Si", 0.9967, 0.4955, 0.9976], ["Si", 0.1713, 0.836, 0.9993], ["Si", 0.0025, 0.9998, 0.0012], ["Si", 0.1697, 0.3338, 0.0002], ["Si", 0.3346, 0.6671, 0.9998], ["Si", 0.3331, 0.1654, 0.9996], ["Si", 0.5013, 0.5003, 0.998], ["Si", 0.6652, 0.8318, 0.0003], ["Si", 0.5038, 0.0028, 0.9983], ["Si", 0.6693, 0.3333, 0.9975], ["Si", 0.8391, 0.6721, 0.999], ["Si", 0.8365, 0.1616, 0.001], ["C", 0.1647, 0.6641, 0.0126], ["C", 0.336, 0.001, 0.0141], ["C", 0.1684, 0.167, 0.0147], ["C", 0.3367, 0.501, 0.0141], ["C", 0.5, 0.834, 0.0142], ["C", 0.5025, 0.3335, 0.0125], ["C", 0.6685, 0.6656, 0.0133], ["C", 0.8338, 0.996, 0.0152], ["C", 0.6712, 0.1692, 0.0134], ["C", 0.8338, 0.5008, 0.0125], ["C", 0.004, 0.8342, 0.0146], ["C", 0.0011, 0.3332, 0.014], ["Si", 0.166, 0.6658, 0.0569], ["Si", 0.3337, 0.0, 0.0574], ["Si", 0.1671, 0.1667, 0.0578], ["Si", 0.3345, 0.5004, 0.0575], ["Si", 0.4998, 0.8336, 0.0574], ["Si", 0.5007, 0.3335, 0.0569], ["Si", 0.6668, 0.6662, 0.0572], ["Si", 0.8331, 0.9992, 0.0581], ["Si", 0.6672, 0.1676, 0.0572], ["Si", 0.8333, 0.5, 0.0569], ["Si", 0.0007, 0.8333, 0.0577], ["Si", 0.0002, 0.3338, 0.0575], ["C", 0.1667, 0.5, 0.072], ["C", 0.3333, 0.8333, 0.072], ["C", 0.1667, 1.0, 0.072], ["C", 0.3333, 0.3333, 0.072], ["C", 0.5, 0.6667, 0.072], ["C", 0.5, 0.1667, 0.072], ["C", 0.6667, 0.5, 0.072], ["C", 0.8333, 0.8333, 0.072], ["C", 0.6667, 1.0, 0.072], ["C", 0.8333, 0.3333, 0.072], ["C", 0.0, 0.6667, 0.072], ["C", 0.0, 0.1667, 0.072], ["Si", 0.1667, 0.5, 0.1154], ["Si", 0.3333, 0.8333, 0.1154], ["Si", 0.1667, 1.0, 0.1154], ["Si", 0.3333, 0.3333, 0.1154], ["Si", 0.5, 0.6667, 0.1154], ["Si", 0.5, 0.1667, 0.1154], ["Si", 0.6667, 0.5, 0.1154], ["Si", 0.8333, 0.8333, 0.1154], ["Si", 0.6667, 1.0, 0.1154], ["Si", 0.8333, 0.3333, 0.1154], ["Si", 0.0, 0.6667, 0.1154], ["Si", 0.0, 0.1667, 0.1154], ["C", 0.1667, 0.6667, 0.1299], ["C", 0.3333, 0.0, 0.1299], ["C", 0.1667, 0.1667, 0.1299], ["C", 0.3333, 0.5, 0.1299], ["C", 0.5, 0.8333, 0.1299], ["C", 0.5, 0.3333, 0.1299], ["C", 0.6667, 0.6667, 0.1299], ["C", 0.8333, 0.0, 0.1299], ["C", 0.6667, 0.1667, 0.1299], ["C", 0.8333, 0.5, 0.1299], ["C", 0.0, 0.8333, 0.1299], ["C", 0.0, 0.3333, 0.1299], ["Si", 0.1667, 0.6667, 0.1731], ["Si", 0.3333, 0.0, 0.1731], ["Si", 0.1667, 0.1667, 0.1731], ["Si", 0.3333, 0.5, 0.1731], ["Si", 0.5, 0.8333, 0.1731], ["Si", 0.5, 0.3333, 0.1731], ["Si", 0.6667, 0.6667, 0.1731], ["Si", 0.8333, 0.0, 0.1731], ["Si", 0.6667, 0.1667, 0.1731], ["Si", 0.8333, 0.5, 0.1731], ["Si", 0.0, 0.8333, 0.1731], ["Si", 0.0, 0.3333, 0.1731], ["C", 1.0, 0.5, 0.1874], ["C", 0.1667, 0.8333, 0.1874], ["C", 0.0, 0.0, 0.1874], ["C", 0.1667, 0.3333, 0.1874], ["C", 0.3333, 0.6667, 0.1874], ["C", 0.3333, 0.1667, 0.1874], ["C", 0.5, 0.5, 0.1874], ["C", 0.6667, 0.8333, 0.1874], ["C", 0.5, 1.0, 0.1874], ["C", 0.6667, 0.3333, 0.1874], ["C", 0.8333, 0.6667, 0.1874], ["C", 0.8333, 0.1667, 0.1874], ["Si", 1.0, 0.5, 0.2308], ["Si", 0.1667, 0.8333, 0.2308], ["Si", 0.0, 0.0, 0.2308], ["Si", 0.1667, 0.3333, 0.2308], ["Si", 0.3333, 0.6667, 0.2308], ["Si", 0.3333, 0.1667, 0.2308], ["Si", 0.5, 0.5, 0.2308], ["Si", 0.6667, 0.8333, 0.2308], ["Si", 0.5, 1.0, 0.2308], ["Si", 0.6667, 0.3333, 0.2308], ["Si", 0.8333, 0.6667, 0.2308], ["Si", 0.8333, 0.1667, 0.2308], ["C", 0.1667, 0.6667, 0.2453], ["C", 0.3333, 0.0, 0.2453], ["C", 0.1667, 0.1667, 0.2453], ["C", 0.3333, 0.5, 0.2453], ["C", 0.5, 0.8333, 0.2453], ["C", 0.5, 0.3333, 0.2453], ["C", 0.6667, 0.6667, 0.2453], ["C", 0.8333, 0.0, 0.2453], ["C", 0.6667, 0.1667, 0.2453], ["C", 0.8333, 0.5, 0.2453], ["C", 0.0, 0.8333, 0.2453], ["C", 0.0, 0.3333, 0.2453], ["H", 0.1667, 0.6667, 0.2698], ["H", 0.3333, 0.0, 0.2698], ["H", 0.1667, 0.1667, 0.2698], ["H", 0.3333, 0.5, 0.2698], ["H", 0.5, 0.8333, 0.2698], ["H", 0.5, 0.3333, 0.2698], ["H", 0.6667, 0.6667, 0.2698], ["H", 0.8333, 0.0, 0.2698], ["H", 0.6667, 0.1667, 0.2698], ["H", 0.8333, 0.5, 0.2698], ["H", 0.0, 0.8333, 0.2698], ["H", 0.0, 0.3333, 0.2698], ["O", 0.1135, 0.4286, 0.7132], ["O", 0.0668, 0.2379, 0.8553], ["Mg", 0.2541, 0.1394, 0.7555], ["O", 0.4285, 0.196, 0.8406], ["Zr", 0.8267, 0.2631, 0.9296], ["O", 0.692, 0.8781, 0.7232], ["O", 0.4454, 0.2075, 0.7316], ["Mg", 0.2355, 0.8312, 0.7605], ["O", 0.6495, 0.3412, 0.6637], ["O", 0.0859, 0.0694, 0.7289], ["Zr", 0.4658, 0.3083, 0.929], ["O", 0.277, 0.6913, 0.7359], ["O", 0.3254, 0.5337, 0.9075], ["O", 0.5953, 0.0604, 0.8464], ["Zr", 0.2962, 0.6537, 0.8234], ["O", 0.6265, 0.4797, 0.9043], ["O", 0.4907, 0.6343, 0.7821], ["Zr", 0.633, 0.2796, 0.7575], ["O", 0.9816, 0.4768, 0.9589], ["Mg", 0.372, 0.9483, 0.9299], ["Mg", 0.4689, 0.3325, 0.6913], ["O", 0.5662, 0.4051, 0.7805], ["O", 0.1711, 0.3356, 0.9631], ["Zr", 0.4931, 0.6778, 0.9306], ["Zr", 0.0451, 0.8824, 0.8091], ["O", 0.9453, 0.6906, 0.8379], ["Mg", 0.6161, 0.2339, 0.8685], ["O", 0.3052, 0.4499, 0.8336], ["O", 0.0527, 0.7086, 0.7835], ["Zr", 0.0789, 0.2307, 0.702], ["O", 0.6693, 0.7893, 0.9023], ["O", 0.8597, 0.6892, 0.961], ["O", 0.9105, 0.285, 0.8165], ["O", 0.8404, 0.782, 0.7853], ["Mg", 0.3259, 0.5109, 0.6907], ["O", 0.677, 0.3406, 0.9581], ["O", 0.4474, 0.8332, 0.9074], ["Mg", 0.3961, 0.0409, 0.7], ["O", 0.4796, 0.1567, 0.9039], ["O", 0.4984, 0.7557, 0.8408], ["Zr", 0.6857, 0.7029, 0.6977], ["O", 0.8178, 0.6545, 0.6667], ["O", 0.6584, 0.8256, 0.9628], ["O", 0.7832, 0.9369, 0.8417], ["Mg", 0.1164, 0.1807, 0.9342], ["O", 0.8459, 0.4448, 0.7695], ["Mg", 0.8039, 0.5265, 0.9339], ["O", 0.9823, 0.5987, 0.7211], ["O", 0.3136, 0.6632, 0.6662], ["Zr", 0.8812, 0.9647, 0.7526], ["O", 0.6747, 0.8416, 0.6658], ["Zr", 0.4167, 0.0201, 0.8178], ["Zr", 0.7676, 0.5598, 0.8683], ["Mg", 0.7376, 0.0897, 0.8123], ["O", 0.0035, 0.9988, 0.9633], ["O", 0.2839, 0.2499, 0.9028], ["O", 0.1824, 0.3423, 0.6631], ["Zr", 0.8118, 0.4583, 0.6935], ["O", 0.3834, 0.824, 0.7887], ["O", 0.8033, 0.3782, 0.8942], ["Mg", 0.1669, 0.489, 0.9389], ["O", 0.5113, 0.0144, 0.9619], ["O", 0.1105, 0.985, 0.8482], ["O", 0.5214, 0.0151, 0.6674], ["Mg", 0.2471, 0.3826, 0.878], ["O", 0.693, 0.9271, 0.7812], ["O", 0.6643, 0.501, 0.7191], ["O", 0.982, 0.9975, 0.909], ["O", 0.8873, 0.137, 0.7276], ["Mg", 0.0636, 0.9155, 0.6973], ["O", 0.2802, 0.3128, 0.7797], ["Mg", 0.464, 0.3902, 0.8217], ["O", 0.7324, 0.2673, 0.7162], ["Zr", 0.1118, 0.2928, 0.8104], ["O", 0.8767, 0.7971, 0.7239], ["O", 0.9322, 0.6776, 0.9011], ["O", 0.5029, 0.5149, 0.6665], ["Zr", 0.1697, 0.6886, 0.696], ["O", 0.3111, 0.3456, 0.7161], ["Mg", 0.8787, 0.6492, 0.7545], ["O", 0.0179, 0.0704, 0.7913], ["Mg", 0.8051, 0.9633, 0.9346], ["O", 0.5928, 0.1301, 0.788], ["Mg", 0.1117, 0.7544, 0.8701], ["O", 0.177, 0.8472, 0.9614], ["O", 0.9935, 0.5166, 0.6649], ["Mg", 0.0695, 0.5041, 0.7499], ["O", 0.2127, 0.8866, 0.7184], ["Zr", 0.6981, 0.0563, 0.7003], ["O", 0.0969, 0.5512, 0.8495], ["O", 0.1533, 0.8267, 0.6645], ["Mg", 0.9634, 0.349, 0.8687], ["Mg", 0.9661, 0.0315, 0.8661], ["O", 0.3431, 0.1574, 0.6673], ["O", 0.4894, 0.6278, 0.7216], ["Zr", 0.6045, 0.9082, 0.8773], ["Zr", 0.498, 0.8012, 0.7509], ["O", 0.5168, 0.9786, 0.7275], ["O", 0.0236, 0.3285, 0.9113], ["O", 0.2017, 0.9092, 0.9025], ["O", 0.1387, 0.4954, 0.7916], ["Zr", 0.4455, 0.4579, 0.7535], ["O", 0.7549, 0.0855, 0.9028], ["O", 0.3313, 0.6595, 0.962], ["O", 0.2493, 0.9979, 0.7865], ["O", 0.2783, 0.8349, 0.8406], ["Zr", 0.6643, 0.7596, 0.8144], ["Zr", 0.9404, 0.5049, 0.8124], ["O", 0.3296, 0.1706, 0.9618], ["O", 0.7559, 0.4062, 0.8389], ["O", 0.8462, 0.1764, 0.6661], ["O", 0.6327, 0.5814, 0.8381], ["Zr", 0.0301, 0.8535, 0.9313], ["Mg", 0.285, 0.092, 0.8777], ["O", 0.8424, 0.1432, 0.9634], ["O", 0.0114, 0.0236, 0.6676], ["O", 0.5011, 0.5013, 0.9595]]}, "structure_after_r2scan": {"lattice_angstrom": [[9.228, 5.328, 0.0], [-9.228, 5.328, 0.0], [0.0, 0.0, 43.631]], "sites_fractional": [["Si", 0.9989, 0.5021, 0.6272], ["Si", 0.1638, 0.8332, 0.6274], ["Si", 0.0013, 0.0055, 0.6302], ["Si", 0.1695, 0.3346, 0.6267], ["Si", 0.3302, 0.6675, 0.6285], ["Si", 0.3328, 0.1635, 0.63], ["Si", 0.5, 0.5034, 0.6285], ["Si", 0.668, 0.8363, 0.6283], ["Si", 0.5032, 0.0029, 0.6298], ["Si", 0.6613, 0.3336, 0.6266], ["Si", 0.831, 0.6659, 0.6287], ["Si", 0.8363, 0.17, 0.6286], ["C", 0.1656, 0.6677, 0.6134], ["C", 0.3344, 0.9993, 0.6147], ["C", 0.168, 0.1664, 0.6141], ["C", 0.3347, 0.5038, 0.6137], ["C", 0.4995, 0.8344, 0.615], ["C", 0.4955, 0.3339, 0.6139], ["C", 0.6667, 0.6686, 0.6142], ["C", 0.8343, 0.0026, 0.6143], ["C", 0.6677, 0.1686, 0.6142], ["C", 0.8314, 0.5004, 0.6135], ["C", 0.9973, 0.8352, 0.6149], ["C", 0.0015, 0.3358, 0.6139], ["Si", 0.1667, 0.6667, 0.5702], ["Si", 0.3338, 0.0, 0.5709], ["Si", 0.167, 0.166, 0.5708], ["Si", 0.3339, 0.5009, 0.5704], ["Si", 0.4997, 0.8335, 0.571], ["Si", 0.4983, 0.3332, 0.5706], ["Si", 0.6667, 0.6669, 0.5706], ["Si", 0.8338, 0.0004, 0.5708], ["Si", 0.6668, 0.1666, 0.5707], ["Si", 0.833, 0.5002, 0.5702], ["Si", 0.9991, 0.8339, 0.5709], ["Si", 0.9999, 0.3335, 0.5704], ["C", 0.1667, 0.5, 0.5561], ["C", 0.3333, 0.8333, 0.5561], ["C", 0.1667, 1.0, 0.5561], ["C", 0.3333, 0.3333, 0.5561], ["C", 0.5, 0.6667, 0.5561], ["C", 0.5, 0.1667, 0.5561], ["C", 0.6667, 0.5, 0.5561], ["C", 0.8333, 0.8333, 0.5561], ["C", 0.6667, 1.0, 0.5561], ["C", 0.8333, 0.3333, 0.5561], ["C", 0.0, 0.6667, 0.5561], ["C", 0.0, 0.1667, 0.5561], ["Si", 0.1667, 0.5, 0.5127], ["Si", 0.3333, 0.8333, 0.5127], ["Si", 0.1667, 1.0, 0.5127], ["Si", 0.3333, 0.3333, 0.5127], ["Si", 0.5, 0.6667, 0.5127], ["Si", 0.5, 0.1667, 0.5127], ["Si", 0.6667, 0.5, 0.5127], ["Si", 0.8333, 0.8333, 0.5127], ["Si", 0.6667, 1.0, 0.5127], ["Si", 0.8333, 0.3333, 0.5127], ["Si", 0.0, 0.6667, 0.5127], ["Si", 0.0, 0.1667, 0.5127], ["C", 0.1667, 0.6667, 0.4982], ["C", 0.3333, 0.0, 0.4982], ["C", 0.1667, 0.1667, 0.4982], ["C", 0.3333, 0.5, 0.4982], ["C", 0.5, 0.8333, 0.4982], ["C", 0.5, 0.3333, 0.4982], ["C", 0.6667, 0.6667, 0.4982], ["C", 0.8333, 0.0, 0.4982], ["C", 0.6667, 0.1667, 0.4982], ["C", 0.8333, 0.5, 0.4982], ["C", 0.0, 0.8333, 0.4982], ["C", 0.0, 0.3333, 0.4982], ["Si", 0.1667, 0.6667, 0.455], ["Si", 0.3333, 0.0, 0.455], ["Si", 0.1667, 0.1667, 0.455], ["Si", 0.3333, 0.5, 0.455], ["Si", 0.5, 0.8333, 0.455], ["Si", 0.5, 0.3333, 0.455], ["Si", 0.6667, 0.6667, 0.455], ["Si", 0.8333, 0.0, 0.455], ["Si", 0.6667, 0.1667, 0.455], ["Si", 0.8333, 0.5, 0.455], ["Si", 0.0, 0.8333, 0.455], ["Si", 0.0, 0.3333, 0.455], ["C", 1.0, 0.5, 0.4407], ["C", 0.1667, 0.8333, 0.4407], ["C", 0.0, 0.0, 0.4407], ["C", 0.1667, 0.3333, 0.4407], ["C", 0.3333, 0.6667, 0.4407], ["C", 0.3333, 0.1667, 0.4407], ["C", 0.5, 0.5, 0.4407], ["C", 0.6667, 0.8333, 0.4407], ["C", 0.5, 1.0, 0.4407], ["C", 0.6667, 0.3333, 0.4407], ["C", 0.8333, 0.6667, 0.4407], ["C", 0.8333, 0.1667, 0.4407], ["Si", 1.0, 0.5, 0.3973], ["Si", 0.1667, 0.8333, 0.3973], ["Si", 0.0, 0.0, 0.3973], ["Si", 0.1667, 0.3333, 0.3973], ["Si", 0.3333, 0.6667, 0.3973], ["Si", 0.3333, 0.1667, 0.3973], ["Si", 0.5, 0.5, 0.3973], ["Si", 0.6667, 0.8333, 0.3973], ["Si", 0.5, 1.0, 0.3973], ["Si", 0.6667, 0.3333, 0.3973], ["Si", 0.8333, 0.6667, 0.3973], ["Si", 0.8333, 0.1667, 0.3973], ["C", 0.1667, 0.6667, 0.3828], ["C", 0.3333, 0.0, 0.3828], ["C", 0.1667, 0.1667, 0.3828], ["C", 0.3333, 0.5, 0.3828], ["C", 0.5, 0.8333, 0.3828], ["C", 0.5, 0.3333, 0.3828], ["C", 0.6667, 0.6667, 0.3828], ["C", 0.8333, 0.0, 0.3828], ["C", 0.6667, 0.1667, 0.3828], ["C", 0.8333, 0.5, 0.3828], ["C", 0.0, 0.8333, 0.3828], ["C", 0.0, 0.3333, 0.3828], ["H", 0.1667, 0.6667, 0.3583], ["H", 0.3333, 0.0, 0.3583], ["H", 0.1667, 0.1667, 0.3583], ["H", 0.3333, 0.5, 0.3583], ["H", 0.5, 0.8333, 0.3583], ["H", 0.5, 0.3333, 0.3583], ["H", 0.6667, 0.6667, 0.3583], ["H", 0.8333, 0.0, 0.3583], ["H", 0.6667, 0.1667, 0.3583], ["H", 0.8333, 0.5, 0.3583], ["H", 0.0, 0.8333, 0.3583], ["H", 0.0, 0.3333, 0.3583], ["Si", 0.9956, 0.4935, 0.9978], ["Si", 0.1694, 0.8339, 0.9999], ["Si", 0.9997, 0.9964, 0.0019], ["Si", 0.1663, 0.3314, 0.0002], ["Si", 0.3346, 0.6658, 0.9996], ["Si", 0.3306, 0.1641, 0.9999], ["Si", 0.4998, 0.4984, 0.9986], ["Si", 0.6643, 0.8307, 0.0006], ["Si", 0.5009, 0.0008, 0.9987], ["Si", 0.6666, 0.3313, 0.9981], ["Si", 0.8373, 0.6695, 0.9994], ["Si", 0.8333, 0.16, 0.0009], ["C", 0.1643, 0.6626, 0.0126], ["C", 0.3338, 1.0, 0.0143], ["C", 0.1659, 0.1653, 0.0148], ["C", 0.3343, 0.4988, 0.0141], ["C", 0.499, 0.8328, 0.0143], ["C", 0.5002, 0.3315, 0.0129], ["C", 0.6673, 0.6643, 0.0136], ["C", 0.8322, 0.9953, 0.0152], ["C", 0.6688, 0.1671, 0.0136], ["C", 0.8326, 0.4989, 0.0127], ["C", 0.002, 0.8316, 0.015], ["C", 0.9988, 0.331, 0.014], ["Si", 0.1659, 0.6655, 0.0569], ["Si", 0.3334, 0.0, 0.0574], ["Si", 0.1667, 0.1665, 0.0579], ["Si", 0.3338, 0.4999, 0.0574], ["Si", 0.4995, 0.8332, 0.0574], ["Si", 0.5002, 0.333, 0.057], ["Si", 0.6666, 0.6659, 0.0573], ["Si", 0.8328, 0.999, 0.0581], ["Si", 0.6669, 0.1671, 0.0572], ["Si", 0.8332, 0.4995, 0.0569], ["Si", 0.0004, 0.8328, 0.0579], ["Si", 0.9997, 0.3333, 0.0574], ["C", 0.1667, 0.5, 0.072], ["C", 0.3333, 0.8333, 0.072], ["C", 0.1667, 1.0, 0.072], ["C", 0.3333, 0.3333, 0.072], ["C", 0.5, 0.6667, 0.072], ["C", 0.5, 0.1667, 0.072], ["C", 0.6667, 0.5, 0.072], ["C", 0.8333, 0.8333, 0.072], ["C", 0.6667, 1.0, 0.072], ["C", 0.8333, 0.3333, 0.072], ["C", 0.0, 0.6667, 0.072], ["C", 0.0, 0.1667, 0.072], ["Si", 0.1667, 0.5, 0.1154], ["Si", 0.3333, 0.8333, 0.1154], ["Si", 0.1667, 1.0, 0.1154], ["Si", 0.3333, 0.3333, 0.1154], ["Si", 0.5, 0.6667, 0.1154], ["Si", 0.5, 0.1667, 0.1154], ["Si", 0.6667, 0.5, 0.1154], ["Si", 0.8333, 0.8333, 0.1154], ["Si", 0.6667, 1.0, 0.1154], ["Si", 0.8333, 0.3333, 0.1154], ["Si", 0.0, 0.6667, 0.1154], ["Si", 0.0, 0.1667, 0.1154], ["C", 0.1667, 0.6667, 0.1299], ["C", 0.3333, 0.0, 0.1299], ["C", 0.1667, 0.1667, 0.1299], ["C", 0.3333, 0.5, 0.1299], ["C", 0.5, 0.8333, 0.1299], ["C", 0.5, 0.3333, 0.1299], ["C", 0.6667, 0.6667, 0.1299], ["C", 0.8333, 0.0, 0.1299], ["C", 0.6667, 0.1667, 0.1299], ["C", 0.8333, 0.5, 0.1299], ["C", 0.0, 0.8333, 0.1299], ["C", 0.0, 0.3333, 0.1299], ["Si", 0.1667, 0.6667, 0.1731], ["Si", 0.3333, 0.0, 0.1731], ["Si", 0.1667, 0.1667, 0.1731], ["Si", 0.3333, 0.5, 0.1731], ["Si", 0.5, 0.8333, 0.1731], ["Si", 0.5, 0.3333, 0.1731], ["Si", 0.6667, 0.6667, 0.1731], ["Si", 0.8333, 0.0, 0.1731], ["Si", 0.6667, 0.1667, 0.1731], ["Si", 0.8333, 0.5, 0.1731], ["Si", 0.0, 0.8333, 0.1731], ["Si", 0.0, 0.3333, 0.1731], ["C", 1.0, 0.5, 0.1874], ["C", 0.1667, 0.8333, 0.1874], ["C", 0.0, 0.0, 0.1874], ["C", 0.1667, 0.3333, 0.1874], ["C", 0.3333, 0.6667, 0.1874], ["C", 0.3333, 0.1667, 0.1874], ["C", 0.5, 0.5, 0.1874], ["C", 0.6667, 0.8333, 0.1874], ["C", 0.5, 1.0, 0.1874], ["C", 0.6667, 0.3333, 0.1874], ["C", 0.8333, 0.6667, 0.1874], ["C", 0.8333, 0.1667, 0.1874], ["Si", 1.0, 0.5, 0.2308], ["Si", 0.1667, 0.8333, 0.2308], ["Si", 0.0, 0.0, 0.2308], ["Si", 0.1667, 0.3333, 0.2308], ["Si", 0.3333, 0.6667, 0.2308], ["Si", 0.3333, 0.1667, 0.2308], ["Si", 0.5, 0.5, 0.2308], ["Si", 0.6667, 0.8333, 0.2308], ["Si", 0.5, 1.0, 0.2308], ["Si", 0.6667, 0.3333, 0.2308], ["Si", 0.8333, 0.6667, 0.2308], ["Si", 0.8333, 0.1667, 0.2308], ["C", 0.1667, 0.6667, 0.2453], ["C", 0.3333, 0.0, 0.2453], ["C", 0.1667, 0.1667, 0.2453], ["C", 0.3333, 0.5, 0.2453], ["C", 0.5, 0.8333, 0.2453], ["C", 0.5, 0.3333, 0.2453], ["C", 0.6667, 0.6667, 0.2453], ["C", 0.8333, 0.0, 0.2453], ["C", 0.6667, 0.1667, 0.2453], ["C", 0.8333, 0.5, 0.2453], ["C", 0.0, 0.8333, 0.2453], ["C", 0.0, 0.3333, 0.2453], ["H", 0.1667, 0.6667, 0.2698], ["H", 0.3333, 0.0, 0.2698], ["H", 0.1667, 0.1667, 0.2698], ["H", 0.3333, 0.5, 0.2698], ["H", 0.5, 0.8333, 0.2698], ["H", 0.5, 0.3333, 0.2698], ["H", 0.6667, 0.6667, 0.2698], ["H", 0.8333, 0.0, 0.2698], ["H", 0.6667, 0.1667, 0.2698], ["H", 0.8333, 0.5, 0.2698], ["H", 0.0, 0.8333, 0.2698], ["H", 0.0, 0.3333, 0.2698], ["O", 0.109, 0.419, 0.7139], ["O", 0.0677, 0.2267, 0.8551], ["Mg", 0.2529, 0.1325, 0.7559], ["O", 0.4279, 0.1868, 0.8411], ["Zr", 0.8467, 0.2707, 0.9284], ["O", 0.6897, 0.8705, 0.7236], ["O", 0.4451, 0.203, 0.7324], ["Mg", 0.2357, 0.8256, 0.7608], ["O", 0.6488, 0.3387, 0.6641], ["O", 0.0843, 0.0631, 0.7294], ["Zr", 0.473, 0.3044, 0.9293], ["O", 0.2756, 0.6862, 0.7359], ["O", 0.3352, 0.5328, 0.908], ["O", 0.5964, 0.0515, 0.8464], ["Zr", 0.2976, 0.6456, 0.8236], ["O", 0.6237, 0.4823, 0.9054], ["O", 0.4897, 0.626, 0.7825], ["Zr", 0.6339, 0.2728, 0.7575], ["O", 0.9811, 0.4723, 0.959], ["Mg", 0.3752, 0.9396, 0.9291], ["Mg", 0.4695, 0.3294, 0.6911], ["O", 0.5743, 0.4038, 0.7804], ["O", 0.1627, 0.3292, 0.963], ["Zr", 0.5035, 0.6736, 0.931], ["Zr", 0.0438, 0.875, 0.8094], ["O", 0.9416, 0.682, 0.838], ["Mg", 0.613, 0.222, 0.8687], ["O", 0.3022, 0.4441, 0.8345], ["O", 0.0524, 0.7018, 0.7838], ["Zr", 0.0755, 0.223, 0.702], ["O", 0.6829, 0.791, 0.9033], ["O", 0.858, 0.6836, 0.9615], ["O", 0.9109, 0.2768, 0.8175], ["O", 0.8411, 0.7755, 0.7854], ["Mg", 0.3242, 0.5049, 0.6911], ["O", 0.67, 0.3389, 0.9591], ["O", 0.4606, 0.833, 0.9079], ["Mg", 0.3958, 0.0376, 0.7003], ["O", 0.478, 0.1489, 0.9043], ["O", 0.5001, 0.7483, 0.8413], ["Zr", 0.6838, 0.6976, 0.6975], ["O", 0.8182, 0.6527, 0.667], ["O", 0.6611, 0.8261, 0.9632], ["O", 0.7856, 0.923, 0.8422], ["Mg", 0.1421, 0.1685, 0.9384], ["O", 0.8477, 0.4366, 0.7696], ["Mg", 0.8016, 0.5198, 0.9346], ["O", 0.9813, 0.5948, 0.7213], ["O", 0.3128, 0.6594, 0.6667], ["Zr", 0.8793, 0.9575, 0.7528], ["O", 0.6734, 0.8396, 0.6662], ["Zr", 0.4161, 0.0114, 0.8181], ["Zr", 0.7659, 0.5494, 0.869], ["Mg", 0.7368, 0.0828, 0.8117], ["O", 0.9996, 0.991, 0.9642], ["O", 0.2885, 0.2466, 0.9036], ["O", 0.1822, 0.3389, 0.6637], ["Zr", 0.8122, 0.453, 0.6935], ["O", 0.3837, 0.8172, 0.789], ["O", 0.7905, 0.3727, 0.8963], ["Mg", 0.176, 0.4907, 0.9386], ["O", 0.504, 0.0116, 0.9625], ["O", 0.1094, 0.9728, 0.8489], ["O", 0.5196, 0.0113, 0.6677], ["Mg", 0.2382, 0.3749, 0.88], ["O", 0.6918, 0.9188, 0.7817], ["O", 0.6621, 0.495, 0.7191], ["O", 0.9952, 0.9981, 0.91], ["O", 0.8838, 0.1282, 0.7277], ["Mg", 0.0615, 0.9103, 0.6974], ["O", 0.2906, 0.3068, 0.7818], ["Mg", 0.4594, 0.3798, 0.821], ["O", 0.7315, 0.262, 0.7161], ["Zr", 0.1143, 0.2865, 0.8107], ["O", 0.874, 0.7901, 0.7242], ["O", 0.9299, 0.6698, 0.9012], ["O", 0.502, 0.5122, 0.6669], ["Zr", 0.1694, 0.6862, 0.6961], ["O", 0.3094, 0.3389, 0.717], ["Mg", 0.8773, 0.6425, 0.7548], ["O", 0.0177, 0.065, 0.7914], ["Mg", 0.814, 0.9656, 0.9355], ["O", 0.5918, 0.125, 0.7884], ["Mg", 0.1102, 0.7494, 0.8698], ["O", 0.1734, 0.8431, 0.9621], ["O", 0.9931, 0.5135, 0.6651], ["Mg", 0.0669, 0.4977, 0.7501], ["O", 0.2125, 0.8832, 0.719], ["Zr", 0.6953, 0.0476, 0.6999], ["O", 0.0958, 0.5442, 0.849], ["O", 0.1534, 0.8248, 0.665], ["Mg", 0.9559, 0.3332, 0.8656], ["Mg", 0.9673, 0.0231, 0.8671], ["O", 0.3424, 0.1551, 0.6675], ["O", 0.4877, 0.6212, 0.7221], ["Zr", 0.6144, 0.904, 0.8774], ["Zr", 0.4973, 0.7939, 0.7513], ["O", 0.5175, 0.9739, 0.728], ["O", 0.0362, 0.3483, 0.9078], ["O", 0.2019, 0.8989, 0.903], ["O", 0.1379, 0.487, 0.7916], ["Zr", 0.4489, 0.4506, 0.7533], ["O", 0.7733, 0.0907, 0.9007], ["O", 0.3362, 0.6583, 0.9619], ["O", 0.2482, 0.9906, 0.787], ["O", 0.2791, 0.8272, 0.841], ["Zr", 0.6632, 0.7479, 0.8149], ["Zr", 0.9414, 0.4995, 0.8126], ["O", 0.3216, 0.1709, 0.9619], ["O", 0.7613, 0.3957, 0.8404], ["O", 0.8449, 0.1725, 0.6664], ["O", 0.6304, 0.5687, 0.8384], ["Zr", 0.0284, 0.8444, 0.9317], ["Mg", 0.284, 0.0852, 0.8786], ["O", 0.8363, 0.1419, 0.9632], ["O", 0.0102, 0.0201, 0.6679], ["O", 0.501, 0.4991, 0.9604]]}, "definitions": "The barrier for holes is the channel's valence edge less the insulator's, and that for electrons is the insulator's conduction edge less the channel's. By our own rule, the glass's valence edge passes over one filled level for every 20 anions, which in oxides usually puts it 0.2 to 0.7 eV under the highest, and with nitrogen can put it further. Its conduction edge passes over up to as many empty levels that are spread over fewer than ten atoms.", "notes_on_the_results": {"known_limit": "Against 12 measured cases on GaN and SiC, ten of this method's conduction edges were within about 0.8 eV, as often high as low. MgO's was about 3 eV too low, and that of an oxide of Al and Ti 1.5 eV too high. So a change in the barrier for electrons between insulators was no better than predicting none. "}, "run_times": ["r²SCAN and HSE06 on the channel's crystal (8 atoms): 8 s on 16 vCPUs (Intel Xeon).", "melt, quench and vibrations of the glass with PET-MAD, 6 runs (110 atoms): 1,913 to 2,056 s each on 4 vCPUs (AMD EPYC).", "r²SCAN relaxation of the glass in the DFT code, 6 runs (110 atoms): 125 to 583 s each on 16 vCPUs (AMD EPYC).", "levels of the glass in the DFT code, once with HSE06 and twice with dielectric-dependent PBE0, 6 runs (110 atoms): 225 to 669 s each on 16 vCPUs (AMD EPYC).", "melt and quench of the insulator on the channel with PET-MAD, 10 runs (285 atoms): 1,089 to 1,690 s each on 16 vCPUs (AMD EPYC, Intel Xeon).", "r²SCAN relaxation of the stack in the DFT code, 10 runs (381 atoms): 170 to 395 s each on 16 vCPUs (AMD EPYC, Intel Xeon)."]}